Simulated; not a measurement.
{"formula": "HfZrGeC", "space_group": "P-6m2", "property": "electric field gradients and quadrupole couplings", "method": {"name": "r²SCAN", "program": "dft", "known_error": "In our tests on 74 crystals, 83 quadrupole couplings of various elements lay typically 10% from the measured ones, and within 25% four times in five, though small ones can be far off."}, "notes": ["The gradients are for atoms at rest. Vzz is the tensor's principal value of largest size. A coupling is the size of eQVzz/h, for the isotope's tabulated quadrupole moment Q (Stone, IAEA, INDC(NDS)-0833, 2021). A site's number counts its element's sites in the structure's order.", "Spin–orbit coupling is left out, which can move the gradients at and beside Hf. In our tests it moved some heavy elements' by next to nothing, and Bi's in Bi₂Se₃ by over half."], "caution": "Some of these results are doubtful; see the notes after them.", "values": {"sites": {"Hf": {"Vzz_1e21_V_per_m2": 3.62, "asymmetry": 0.0, "isotope": "177Hf", "quadrupole_coupling_size_MHz": 295, "highest_NQR_line_MHz": 63.2}, "Zr": {"Vzz_1e21_V_per_m2": 1.06, "asymmetry": 0.0, "isotope": "91Zr", "quadrupole_coupling_size_MHz": 4.51, "highest_NQR_line_MHz": 1.35}, "Ge1": {"Vzz_1e21_V_per_m2": -22.1, "asymmetry": 0.0, "Vzz_axis": "along c", "isotope": "73Ge", "quadrupole_coupling_size_MHz": 105, "highest_NQR_line_MHz": 17.5}, "Ge2": {"Vzz_1e21_V_per_m2": -19.8, "asymmetry": 0.0, "Vzz_axis": "along c", "isotope": "73Ge", "quadrupole_coupling_size_MHz": 94.1, "highest_NQR_line_MHz": 15.7}, "C": {"Vzz_1e21_V_per_m2": 0.14, "asymmetry": 0.0}}}, "structure": {"cell": {"a": 3.318, "c": 13.588}, "sites": [["Hf", "2g", 0, 0, 0.3449], ["Zr", "2h", "1/3", "2/3", 0.159], ["Ge", "1a", 0, 0, 0], ["Ge", "1d", "1/3", "2/3", 0.5], ["C", "2i", "2/3", "1/3", 0.2554]], "relaxed_in": "r²SCAN", "starting_structure": "a calculated one from the Open Quantum Materials Database"}, "ground_state": {"method": "r²SCAN", "program": "dft", "energy_above_hull_meV_per_atom": 84, "magnetic_order": "none"}, "notes_on_the_results": {"notes": ["By Löwdin's projections, Ge1's p orbital along the axis of Vzz holds 1.23 electrons, and the two across it 0.84 each on average; Ge2's p orbital along the axis of Vzz holds 1.22 electrons, and the two across it 0.86 each on average. These counts move charge from anions to cations, so they compare only between sites with like neighbours, and to about 0.03 electron. In our tests such counts followed large changes of a gradient, but not always those of about 10%.", "At Hf, Zr and C, a coarser mesh of k-points may change the gradient by up to a quarter, or by 0.04 × 10²¹ V/m² where it is small."]}, "run_times": {"this_property": ["r²SCAN single point with electric field gradients (8 atoms, 3,750 k-points): 26 s on 16 vCPUs (AMD EPYC).", "r²SCAN single point with electric field gradients (8 atoms, 1,805 k-points): 35 s on 4 vCPUs (AMD EPYC).", "r²SCAN single point (8 atoms, 900 k-points): 33 s on 4 vCPUs (AMD EPYC).", "Together these used 11 vCPU-minutes."]}}